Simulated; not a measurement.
{"formula": "Ca4GdO(BO3)3", "space_group": "Cm", "property": "relaxed structure and ground state", "method": {"name": "HSEsol", "program": "dft", "in_general": "The crystal is relaxed with density functional theory in a plane-wave PAW code, using HSEsol, a hybrid of PBEsol with a quarter of exact exchange at short range, with spin. DFT starts from a learned potential's guess (PET-MAD or PET-OMat) where that lies near the starting structure, and from the starting structure too where the guess goes far. A few collinear magnetic orders are tried wherever a moment survives, and the relaxation keeps the starting symmetry unless such an order lowers it. All this is at 0 K, for perfectly ordered crystals, without zero-point energy, spin–orbit coupling, a Hubbard U or long-range dispersion forces. Here r²SCAN relaxes each crystal first and searches its magnetic orders. HSEsol then relaxes it again on a coarser k-mesh, and its energy is corrected to the usual mesh by the change that r²SCAN shows between the two. In HSE06, where we tested it, that leaves an error of about 2 meV per atom in an insulator, and up to 20 in a metal. Where both functionals give a crystal no moments and a gap of over 0.15 eV, and r²SCAN shows that the coarser mesh displaces its structure, that is corrected in the same way.", "caveats": ["HSEsol keeps HSE06's screening length, which HSE06's authors chose partly by its agreement with 13 solids' measured band gaps, and this crystal may have been among them."]}, "structure": {"cell": {"a": 8.022, "b": 15.877, "c": 3.525, "beta": 101.3}, "sites": [["Ca", "4b", 0, 0.1126, 0], ["Ca", "4b", 0.1231, 0.3176, 0.3308], ["Gd", "2a", 0.3593, 0, 0.6738], ["B", "2a", 0.734, 0, 0.3733], ["B", "4b", 0.3091, 0.1945, 0.7552], ["O", "2a", 0.1856, 0, 0.0933], ["O", "2a", 0.5594, 0, 0.2773], ["O", "4b", 0.1517, 0.1718, 0.5566], ["O", "4b", 0.3201, 0.4252, 0.4212], ["O", "4b", 0.3271, 0.2694, 0.9498], ["O", "4b", 0.4473, 0.1428, 0.7545]], "relaxed_in": "HSEsol", "starting_structure": "a measured one from the Crystallography Open Database", "before_relaxation": {"space_group": "Cm", "cell": {"a": 8.078, "b": 15.981, "c": 3.552, "beta": 101.26}, "sites": [["Ca", "4b", 0, 0.1127, 0], ["Ca", "4b", 0.1203, 0.3184, 0.3258], ["Gd", "2a", 0.3585, 0, 0.6737], ["B", "2a", 0.7347, 0, 0.3748], ["B", "4b", 0.3076, 0.1944, 0.7556], ["O", "2a", 0.1844, 0, 0.0949], ["O", "2a", 0.5609, 0, 0.2824], ["O", "4b", 0.151, 0.1724, 0.5591], ["O", "4b", 0.3196, 0.4254, 0.4227], ["O", "4b", 0.3275, 0.2684, 0.951], ["O", "4b", 0.4447, 0.143, 0.7518]]}}, "values": {"volume_Å3_per_atom": 12.23, "density_g_per_cm3": 3.85, "formation_energy_eV_per_atom": -3.15, "band_gap_eV": 6.12, "least_direct_gap_eV": 6.12, "magnetic_order": "antiferromagnetic", "net_spin_moment_μB_per_formula_unit": 0.0, "largest_atomic_spin_moment_μB": 6.84}, "measured": ["Measured at an unlisted temperature: a = 8.078 Å, b = 15.981 Å, c = 3.552 Å and β = 101.26° (Mougel et al., Journal of Materials Chemistry, 1998; COD 7209446). The relaxed volume is 2.1% smaller. In the measured cell, the relaxed fractional coordinates put every atom within 0.03 Å of its measured place."], "notes_on_the_results": {"notes": ["Relaxed Ca₄GdO(BO₃)₃: space group Cm, 18 atoms in the primitive cell, 12.23 Å³ per atom, 3.85 g/cm³", "Neighbours: Ca1 has 6 O at 2.30 to 2.36 Å [CaO₆ octahedron, angles 80 to 101°]. Ca2 has 7 O at 2.31 to 2.85 Å [1 more O at 2.94 Å]. Gd has 6 O at 2.22 to 2.40 Å [GdO₆ octahedron, angles 76 to 104°; 2 more O at 3.18 Å]. B1 and B2 have 3 O at 1.37 to 1.38 Å. O1 has 2 Gd at 2.22 and 2.24 Å and 2 Ca at 2.31 Å. O2 has 1 B at 1.37 Å and 2 Gd at 2.33 and 2.40 Å. O3 and O4 have 1 B at 1.37 Å and 3 Ca at 2.30 to 2.44 Å. O5 has 1 B at 1.37 Å and 4 Ca at 2.32 to 2.85 Å. O6 has 1 B at 1.38 Å, 2 Ca at 2.32 and 2.33 Å and 1 Gd at 2.38 Å. The shortest Ca–B distance is 2.72 Å, Ca–Ca 3.53 Å, Gd–Gd 3.53 Å and Ca–Gd 3.76 Å.", "Formation energy: −3.150 eV per atom, from fcc Ca (space group Fm-3m), ferromagnetic hcp Gd (space group P6_3/mmc), α-rhombohedral B (space group R-3m) and O₂ molecules.", "Magnetism: antiferromagnetic, with no net moment. Spins are opposed in all of the Gd–Gd pairs at 3.53 Å. The moments within atomic spheres, whose radii are about 0.4 of each atom's shortest bond and so grow with it, are Gd ±6.84 μB. r²SCAN searched the magnetic orders from six collinear starts, and its best with opposed spins was then relaxed in HSEsol, as were parallel spins. In HSEsol it lies 1.3 meV per Gd below them. In r²SCAN itself, the best order with opposed spins lies 2.0 meV per Gd below parallel spins.", "r²SCAN had relaxed the crystal to 12.50 Å³ per atom.", "Band gap (HSEsol): 6.12 eV, direct. That is in the zone of the magnetic cell, which is twice as large as the crystal's primitive cell and folds its bands. On this structure r²SCAN's gap is 5.05 eV, and direct."]}, "run_times": {"this_calculation": ["r²SCAN single point, 6 runs (spin-polarised): from 29 s (18 atoms, 32 k-points, light settings) to 76 s (18 atoms, 48 k-points, light settings) on 4 vCPUs, summing to 5.3 min.", "r²SCAN single point, 10 runs (spin-polarised): from 10 s (36 atoms, 16 k-points, light settings) to 73 s (18 atoms, 192 k-points) on 16 vCPUs, summing to 5.2 min.", "r²SCAN relaxation (18 atoms, 48 k-points, spin-polarised, 7 steps): 54 s on 16 vCPUs (AMD EPYC).", "HSEsol single point, 4 runs (spin-polarised): from 89 s (18 atoms, 18 k-points) to 3.4 min (36 atoms, 9 k-points) on 16 vCPUs (AMD EPYC), summing to 9.6 min.", "PBEsol+U single point, 2 runs (spin-polarised): 9 s (18 atoms, 10 k-points) and 12 s (36 atoms, 6 k-points) on 4 vCPUs (AMD EPYC).", "HSEsol relaxation, 2 runs (spin-polarised): 11 min (18 atoms, 18 k-points, 7 steps) and 27 min (36 atoms, 9 k-points, 8 steps) on 16 vCPUs.", "r²SCAN single point with band energies, 2 runs (36 atoms, 90 k-points, spin-polarised): 94 s (bands at 5 k-points) and 1.9 min (bands at 66 k-points) on 16 vCPUs (AMD EPYC).", "HSEsol single point with band energies (36 atoms, 12 k-points, bands at 2 k-points, spin-polarised): 3.7 min on 16 vCPUs (AMD EPYC).", "Together these used 17 vCPU-hours."]}}